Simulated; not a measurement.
{"material": "amorphous Sn₄₁In₃₃Al₂₆ oxide", "family": "amorphous oxide semiconductors", "design": {"base": "Sn", "second": "In", "second_percent": 33, "third": "Al", "third_percent": 26, "fourth": null, "fourth_percent": 0}, "nominal_atomic_percent": {"Al": 9.61, "In": 12.2, "O": 63.03, "Sn": 15.16}, "method": "One cell of this glass, which learned potentials quenched from the melt and DFT then relaxed. One cell's values scatter about the glass's. Springs kept the hot anions from pairing. So fast a quench leaves more disorder than a real glass has, and the composition may really crystallise or unmix. VASP then calculated the cells in r²SCAN+rVV10 at one k-point, without spin. A cell counts as relaxed if no force is over 0.15 eV/Å. A learned potential proposes how the ions follow a strain or a field, and directions in which it slides are pinned. That can leave one cell's modulus a fifth too high. The moduli are Voigt's averages, an upper bound. Neighbours are counted within 1.32 times the cation's usual distance to its three nearest anions, and their means are over the cations. The mean bond length averages each kind of bond's median. The formation energy is from the elements' crystals and molecules, whose runs had their own cutoff and k-meshes, with no correction. The electrons' responses are plain r²SCAN's. The spectrum is of independent electrons on a finer mesh, with the empty bands raised by HSE06's shift. Tauc's line is fitted where α is 30,000 to 200,000 per cm, and no gap is given where it ends well below the cells' lowest transitions. The index is at 633 nm, from ε∞ in a finite field, with that spectrum's dispersion.", "check_against_measurements": {"summary": "Against measurements on dense films and bulk glasses of oxides and oxynitrides, this method's mean error, and its root-mean-square error in a change, were: density 1% low and 5% (45 cases); Young's modulus 18% low and 21% (29 cases); index 1% high and 3% (34 cases); dielectric constant κ 3% low and 37% (76 cases); Tauc gap 13% low and 23% (31 cases, and 1 with no value). Over amorphous materials of all sorts, they were 1% high and 2% for 50 bond lengths, and 1% high and 13% for 53 coordination numbers. No formation energy or thermal conductivity was compared.", "properties": {"density": {"bar": "met", "least_change_taken_as_resolved": "12%"}, "Young's modulus": {"bar": "missed, with an error in a change of 21% (23% among films), against a bar of 11% and 64% for predicting no change", "least_change_taken_as_resolved": "26%"}, "refractive index": {"bar": "missed, with an error in a change of 4.1% among films, against a bar of 3.5% and 19% for predicting no change", "least_change_taken_as_resolved": "7%"}, "dielectric constant κ": {"bar": "missed, with an error in a change of 37% (45% among films), against a bar of 15% and 90% for predicting no change", "least_change_taken_as_resolved": "57%"}, "mean bond length": {"bar": "missed, with an error in a change of 2.7% among films, against a bar of 2% and 22% for predicting no change", "least_change_taken_as_resolved": "4%"}, "mean coordination number": {"bar": "missed, with an error in a change of 13% (15% among films), against a bar of 10% and 69% for predicting no change", "least_change_taken_as_resolved": "17%"}}}, "atoms_in_the_cell": {"Al": 10, "In": 12, "O": 63, "Sn": 15}, "density_g_per_cm3": 6.029, "youngs_modulus_gpa": 124.545, "mean_coordination": 5.405, "mean_bond_length_angstrom": 2.034, "formation_energy_ev_per_atom": -2.112, "bulk_modulus_gpa": 108.166, "shear_modulus_gpa": 47.605, "failures": [], "structure_from_the_learned_potential": {"cubic_cell_side_angstrom": 10.715, "positions_angstrom": {"Al": [[3.757, 8.209, 3.846], [6.232, 2.283, 6.294], [9.768, 10.373, 5.122], [3.391, 1.622, 5.321], [8.557, 1.267, 3.172], [0.348, 2.542, 3.95], [9.018, 8.6, 3.138], [0.895, 8.078, 4.016], [6.904, 8.447, 8.318], [2.402, 5.102, 4.135]], "In": [[6.717, 9.385, 4.964], [0.115, 8.572, 10.278], [2.032, 0.134, 2.493], [7.671, 3.674, 1.535], [0.082, 1.468, 0.373], [5.281, 5.847, 1.552], [9.017, 4.14, 6.476], [3.386, 4.123, 7.431], [2.868, 10.703, 10.046], [5.467, 2.376, 9.698], [2.685, 3.329, 1.142], [2.253, 6.411, 1.439]], "O": [[5.706, 7.211, 8.951], [4.198, 1.056, 8.834], [6.009, 0.541, 5.865], [1.04, 10.203, 0.571], [9.309, 0.536, 9.621], [1.896, 7.564, 10.48], [5.998, 5.663, 6.512], [8.856, 5.602, 5.006], [8.759, 5.493, 1.667], [10.44, 5.559, 7.487], [3.2, 8.308, 5.6], [2.054, 1.904, 10.606], [0.307, 8.52, 8.224], [3.272, 6.26, 7.93], [5.091, 9.523, 3.494], [9.42, 3.273, 2.927], [7.952, 7.067, 7.72], [7.656, 7.684, 3.958], [7.347, 2.374, 10.634], [6.395, 10.638, 1.143], [0.474, 10.675, 6.148], [10.466, 9.455, 3.776], [4.795, 2.804, 0.989], [3.256, 5.163, 5.618], [1.244, 4.788, 0.423], [3.838, 0.124, 1.416], [6.502, 7.601, 1.309], [9.743, 2.321, 7.262], [4.269, 9.055, 10.44], [9.154, 0.85, 1.543], [9.991, 3.195, 10.065], [7.275, 3.463, 5.529], [5.046, 6.926, 4.418], [3.334, 9.024, 8.19], [6.97, 2.05, 2.902], [6.411, 4.84, 2.923], [6.439, 10.095, 8.677], [9.065, 8.72, 1.318], [10.309, 7.168, 3.084], [1.669, 2.261, 5.375], [8.201, 4.303, 8.393], [8.169, 10.287, 3.742], [9.79, 1.384, 4.488], [3.876, 5.788, 0.088], [0.752, 4.336, 4.109], [2.253, 9.16, 3.473], [5.749, 8.565, 6.692], [5.034, 4.166, 8.737], [6.784, 2.044, 7.97], [3.188, 4.676, 2.597], [1.457, 0.241, 8.465], [1.123, 1.972, 2.45], [4.461, 2.669, 6.259], [2.046, 6.734, 3.599], [8.089, 8.596, 9.787], [9.95, 6.584, 10.131], [8.796, 9.207, 6.136], [3.727, 1.561, 3.618], [0.642, 7.854, 5.781], [1.534, 3.484, 8.146], [3.969, 7.558, 2.131], [3.233, 0.163, 6.298], [6.945, 5.366, 10.601]], "Sn": [[8.186, 6.964, 0.377], [9.762, 7.553, 7.003], [5.143, 9.083, 1.48], [0.195, 4.863, 9.386], [3.706, 7.383, 9.521], [0.929, 1.683, 7.241], [6.583, 5.442, 8.536], [6.813, 5.868, 4.601], [5.221, 1.335, 2.329], [9.86, 5.252, 3.275], [4.899, 10.423, 7.457], [1.787, 9.334, 6.911], [8.508, 2.307, 8.941], [8.121, 10.321, 0.228], [4.346, 6.882, 6.332]]}}, "structure_relaxed_by_dft": {"cubic_cell_side_angstrom": 10.691, "positions_angstrom": {"Al": [[3.754, 8.187, 3.841], [6.214, 2.294, 6.262], [9.738, 10.351, 5.114], [3.372, 1.628, 5.305], [8.543, 1.269, 3.161], [0.338, 2.541, 3.939], [8.998, 8.59, 3.117], [0.896, 8.058, 3.999], [6.887, 8.426, 8.296], [2.411, 5.084, 4.131]], "In": [[6.708, 9.355, 4.955], [0.1, 8.57, 10.246], [2.013, 0.132, 2.497], [7.656, 3.654, 1.521], [0.09, 1.476, 0.369], [5.246, 5.808, 1.568], [9.021, 4.132, 6.452], [3.375, 4.11, 7.425], [2.857, 10.678, 10.032], [5.445, 2.361, 9.684], [2.688, 3.319, 1.158], [2.219, 6.411, 1.442]], "O": [[5.69, 7.191, 8.93], [4.176, 1.054, 8.807], [5.999, 0.548, 5.837], [1.032, 10.185, 0.582], [9.297, 0.531, 9.577], [1.88, 7.56, 10.452], [5.982, 5.655, 6.509], [8.866, 5.603, 4.994], [8.753, 5.469, 1.648], [10.435, 5.548, 7.467], [3.188, 8.288, 5.59], [2.063, 1.918, 10.57], [0.299, 8.499, 8.196], [3.244, 6.242, 7.921], [5.085, 9.503, 3.491], [9.405, 3.259, 2.934], [7.934, 7.045, 7.7], [7.651, 7.656, 3.953], [7.334, 2.339, 10.604], [6.377, 10.611, 1.147], [0.479, 10.645, 6.128], [10.45, 9.44, 3.767], [4.803, 2.803, 1.006], [3.257, 5.15, 5.616], [1.229, 4.778, 0.445], [3.821, 0.121, 1.418], [6.48, 7.567, 1.31], [9.721, 2.308, 7.236], [4.269, 9.036, 10.41], [9.13, 0.855, 1.529], [9.959, 3.197, 10.049], [7.245, 3.507, 5.51], [5.04, 6.9, 4.408], [3.331, 9.0, 8.168], [6.954, 2.043, 2.905], [6.412, 4.815, 2.917], [6.436, 10.084, 8.662], [9.038, 8.71, 1.303], [10.302, 7.162, 3.043], [1.655, 2.263, 5.359], [8.195, 4.296, 8.367], [8.158, 10.261, 3.728], [9.763, 1.383, 4.489], [3.847, 5.768, 0.093], [0.763, 4.327, 4.089], [2.252, 9.132, 3.463], [5.734, 8.55, 6.686], [5.015, 4.149, 8.727], [6.763, 2.054, 7.938], [3.214, 4.667, 2.601], [1.434, 0.233, 8.466], [1.122, 1.976, 2.442], [4.447, 2.668, 6.238], [2.044, 6.711, 3.598], [8.064, 8.576, 9.757], [9.919, 6.57, 10.096], [8.766, 9.196, 6.133], [3.71, 1.567, 3.607], [0.634, 7.826, 5.756], [1.52, 3.472, 8.126], [3.95, 7.54, 2.127], [3.217, 0.172, 6.285], [6.923, 5.333, 10.581]], "Sn": [[8.16, 6.942, 0.374], [9.737, 7.523, 6.975], [5.131, 9.052, 1.478], [0.196, 4.862, 9.37], [3.692, 7.363, 9.506], [0.93, 1.668, 7.226], [6.567, 5.417, 8.519], [6.805, 5.823, 4.605], [5.21, 1.319, 2.334], [9.855, 5.247, 3.252], [4.891, 10.408, 7.437], [1.782, 9.306, 6.895], [8.489, 2.303, 8.91], [8.088, 10.314, 0.204], [4.334, 6.865, 6.329]]}}, "run_times": ["melt and quench on the learned potential PET-MAD-S 1.6 (with VASP's single points, to correct its pressure), 6 runs (100 to 103 atoms): 1,954 to 5,758 s each on 16 vCPUs (AMD EPYC, Intel Xeon).", "r²SCAN+rVV10 relaxation in VASP, 6 runs (100 to 103 atoms): 218 to 1,143 s each on 16 vCPUs (AMD EPYC).", "r²SCAN response to a field in VASP, 4 runs (100 to 103 atoms): 1,216 to 3,111 s each on 16 vCPUs (AMD EPYC, Intel Xeon).", "r²SCAN+rVV10 force constants in VASP, 4 runs (100 to 103 atoms): 905 to 1,050 s each on 16 vCPUs (AMD EPYC, Intel Xeon).", "r²SCAN+rVV10 elastic constants in VASP, 6 runs (100 to 103 atoms): 1,163 to 1,947 s each on 16 vCPUs (AMD EPYC, Intel Xeon).", "HSE06 levels in VASP, 4 runs (100 to 103 atoms): 210 to 309 s each on 16 vCPUs (AMD EPYC).", "r²SCAN optical spectrum in VASP, 4 runs (100 to 103 atoms): 1,067 to 1,348 s each on 16 vCPUs (AMD EPYC, Intel Xeon)."]}